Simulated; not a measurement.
{"formula": "Sr2MgAg3", "space_group": "Cm", "property": "electric field gradients and quadrupole couplings", "method": {"name": "r²SCAN", "program": "dft", "known_error": "In our tests on 74 crystals, 83 quadrupole couplings of various elements lay typically 10% from the measured ones, and within 25% four times in five, though small ones can be far off."}, "notes": ["The gradients are for atoms at rest. Vzz is the tensor's principal value of largest size. A coupling is the size of eQVzz/h, for the isotope's tabulated quadrupole moment Q (Stone, IAEA, INDC(NDS)-0833, 2021). A site's number counts its element's sites in the structure's order."], "caution": "Some of these results are doubtful; see the notes after them.", "values": {"sites": {"Sr1": {"Vzz_1e21_V_per_m2": 1.27, "asymmetry": 0.11, "isotope": "87Sr", "quadrupole_coupling_size_MHz": 9.37, "highest_NQR_line_MHz": 1.56}, "Sr2": {"Vzz_1e21_V_per_m2": 1.52, "asymmetry": 0.29, "isotope": "87Sr", "quadrupole_coupling_size_MHz": 11.2, "highest_NQR_line_MHz": 1.85}, "Mg": {"Vzz_1e21_V_per_m2": 0.48, "asymmetry": 0.09, "Vzz_axis": "towards a neighbouring Ag", "isotope": "25Mg", "quadrupole_coupling_size_MHz": 2.3, "highest_NQR_line_MHz": 0.69}, "Ag1": {"Vzz_1e21_V_per_m2": 5.59, "asymmetry": 0.66}, "Ag2": {"Vzz_1e21_V_per_m2": 3.39, "asymmetry": 0.35}, "Ag3": {"Vzz_1e21_V_per_m2": 4.05, "asymmetry": 1.0}}}, "structure": {"cell": {"a": 11.306, "b": 4.806, "c": 7.89, "beta": 131.73}, "sites": [["Sr", "2a", 0, 0, 0], ["Sr", "2a", 0.1066, 0, 0.6122], ["Mg", "2a", 0.3859, 0, 0.2152], ["Ag", "2a", 0.3931, 0, 0.5931], ["Ag", "2a", 0.7116, 0, 0.4013], ["Ag", "2a", 0.715, 0, 0.0209]], "relaxed_in": "r²SCAN", "starting_structure": "a calculated one from the Alexandria database"}, "ground_state": {"method": "r²SCAN", "program": "dft", "energy_above_hull_meV_per_atom": 34, "magnetic_order": "none"}, "notes_on_the_results": {"notes": ["At Sr1, Sr2, Ag1, Ag2 and Ag3, a coarser mesh of k-points may change the gradient by up to a quarter, or by 0.04 × 10²¹ V/m² where it is small.", "Where the asymmetry is near 1, Vzz's sign and axis say little."]}, "run_times": {"this_property": ["r²SCAN single point with electric field gradients, 2 runs (6 atoms): 24 s (1,215 k-points) and 41 s (2,592 k-points) on 16 vCPUs (AMD EPYC)."]}}